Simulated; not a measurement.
{"formula": "GeS", "space_group": "P2_1/m", "property": "point defect", "of": {"defect": "As on Ge's site"}, "method": {"name": "HSE06 supercell at one k-point, with the atoms held where r²SCAN+rVV10 left them after a search in PBEsol, and corrected for its size", "program": "VASP 6.6.1, with our DFT code for the band gap and the permittivities, and pydefect 0.10.1 for the correction"}, "notes": ["Charges from +1 to −1 were calculated, in a supercell of 48 atoms whose images lie 10.6 Å apart. There, at one mean-value k-point, away from Γ, VASP relaxed eleven defect structures with PBEsol, and then, with r²SCAN+rVV10, the best at each charge that the defect held. A relaxation stops, often at its first step in the second functional, once it is predicted to gain under 4 meV more in the first or 8 meV in the second, and that gain is counted. One that runs out of steps may have up to 50 meV left. The size correction (after Kumagai and Oba) uses a static permittivity of 10 to 40 by axis.", "Only the nearest neighbours are listed, so longer bonds may be left out."], "caution": "Some of these results are doubtful; see the notes after them.", "values": {"host_band_gap_eV": 0.47, "stable_charges": [1, 0], "further_charges_may_be_stable": true, "transition_levels": [{"charges": "+1/0", "above_valence_band_eV": null, "below_conduction_band_eV": null}]}, "structure": {"cell": {"a": 4.495, "b": 3.636, "c": 5.639, "beta": 110.66}, "sites": [["Ge", "2e", 0.2421, 0.25, 0.389], ["S", "2e", 0.1326, 0.25, 0.7771]], "relaxed_in": "r²SCAN+rVV10", "starting_structure": "a calculated one from the Alexandria database"}, "ground_state": {"method": "r²SCAN+rVV10", "program": "our DFT code", "energy_above_hull_meV_per_atom": 50, "magnetic_order": "none"}, "notes_on_the_results": {"notes": ["The perfect crystal gains by a distortion that a defect or a carrier set off in another calculation, so it is probably unstable at 0 K, and these numbers are for the undistorted form.", "VASP then ran HSE06 on two of the defect's structures and on the perfect cell, with the atoms held. Those are the states that were stable in r²SCAN or might become so, and the hybrid hasn't tested any other charge. The valence-band top is the perfect cell's highest level, moved by r²SCAN's step from its k-point to the true top, and the gap of 0.5 eV is HSE06's by our DFT code.", "As the Fermi level rises through the gap, the defect's charge goes from +1 to 0. (+1/0) isn't settled: at a charge of 0, the search for a trapped electron found only one that has at most a quarter of its orbital on any one atom, and whose depth this method can't give. It isn't known whether the defect can turn negative.", "Counting from the valence-band top, the study from r²SCAN+rVV10's energies, in the same gap, has (+1/−1) unsettled at 0.37 eV. Not all of that study's levels are settled.", "At a charge of +1, it has 3 S at 2.25 to 2.39 Å and 2 Ge at 2.88 to 2.92 Å, where Ge had 3 S at 2.42 Å and 2 Ge at 2.86 Å.", "The remaining notes are on the crystal's structure and ground state.", "Another structure of this formula, a measured one (COD 2107064) in space group Pnma, whose strongest bonds, judged by their lengths, form layers, lies 30 meV per atom below the crystal.", "In r²SCAN+rVV10, a gap as narrow as this crystal's is often half the real one, or less."], "on_the_method": {"known_error": "Twenty donors' levels were 0.13 eV from measured ones on average, but the eight deeper than 0.1 eV were 0.3 off and the worst 1.2."}}, "run_times": {"this_property": ["Our DFT code, r²SCAN single point, 2 runs (4 atoms): 4 s (96 k-points) and 8 s (420 k-points) on 4 vCPUs (AMD EPYC).", "Our DFT code, r²SCAN single point with band energies, 4 runs (4 atoms, 270 k-points): from 5 s (bands at 20 k-points) to 10 s (bands at 390 k-points) on 4 vCPUs (AMD EPYC), summing to 29 s.", "Our DFT code, HSE06 single point with band energies, 3 runs (4 atoms, 180 k-points): from 54 s (bands at 5 k-points) to 69 s (bands at 10 k-points) on 16 vCPUs (AMD EPYC), summing to 3.0 min.", "Our DFT code, r²SCAN single point with band energies (4 atoms, 200 k-points, bands at 4 k-points): 6 s on 4 vCPUs (AMD EPYC).", "Our DFT code, r²SCAN DFPT Γ-point phonons, permittivity and Born charges with their ground state (4 atoms, 420 k-points, further k-points of its own for the field's response): 32 s on 16 vCPUs (AMD EPYC).", "pydefect, finite-size charge corrections, 18 runs: 2 to 3 s each on 4 vCPUs, summing to 40 s.", "Its runs, timed or not, include those on the perfect crystal, and the semilocal search for the defect's structures."]}}